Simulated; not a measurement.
{"formula": "Mg5RuZn6", "space_group": "Cmmm", "property": "plasma frequency and Fermi velocity", "method": {"name": "r²SCAN", "program": "The DFT code and BoltzTraP2 26.3.1", "known_error": "In our tests on 28 metals, its plasma frequencies missed the measured ones by 13% in the median and were mostly too high, most of all in the magnets Fe and FeSn, at 1.7 and 2.6 times the measured."}, "notes": ["BoltzTraP2 interpolated the bands from 1222 irreducible k-points. The sums over the Fermi surface are at 300 K, without spin–orbit coupling. The plasma frequency is Drude's, unscreened. All electrons are taken to have one mean free path λ, which isn't calculated. Correlations that make electrons heavier are left out."], "values": {"plasma_frequency_eV": 4.61, "rms_fermi_velocity_1e5_m_per_s": 6.39, "resistivity_times_mean_free_path_1e-16_ohm_m2": 15.8, "lowest_plasma_frequency_eV": 3.46, "highest_plasma_frequency_eV": 5.41, "resistivity_times_mean_free_path_along_best_axis_1e-16_ohm_m2": 11.3, "resistivity_times_mean_free_path_along_worst_axis_1e-16_ohm_m2": 25.5}, "structure": {"cell": {"a": 4.539, "b": 13.743, "c": 6.225}, "sites": [["Mg", "2a", 0, 0, 0], ["Mg", "4i", 0, 0.3256, 0], ["Mg", "4j", 0, 0.3365, 0.5], ["Ru", "2d", 0, 0, 0.5], ["Zn", "4l", 0, 0.5, 0.2662], ["Zn", "8n", 0, 0.1587, 0.2643]], "relaxed_in": "r²SCAN", "starting_structure": "a calculated one from the Alexandria database"}, "ground_state": {"method": "r²SCAN", "program": "dft", "energy_above_hull_meV_per_atom": 99, "magnetic_order": "none"}, "notes_on_the_results": {"notes": ["The plasma frequency is 5.41 eV along a, 4.74 along c and 3.46 along b, with a root mean square of 4.61. On their own k-mesh, these sums have 0.32 states per eV and atom at the Fermi level.", "The resistivity times λ is 11.3 × 10⁻¹⁶ Ω m² along a, 16.1 along c and 25.5 along b, with a harmonic mean of 15.8."]}, "run_times": {"this_property": ["r²SCAN single point with band energies, 7 runs (12 atoms, 216 k-points): from 9 s (bands at 192 k-points) to 25 s (bands at 1,222 k-points) on 16 vCPUs, summing to 1.8 min.", "BoltzTraP2, band interpolation and Boltzmann transport, 4 runs (12 atoms, 6 bands): from 6 s (80 irreducible k-points) to 13 s (1,222 irreducible k-points) on 4 vCPUs (Intel Xeon), summing to 34 s.", "Together these used 30 vCPU-minutes."]}}